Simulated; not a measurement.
{"formula": "SrAl", "space_group": "P6_3/mmc", "property": "Bader charges", "method": {"name": "r²SCAN+rVV10, with Bader's analysis of the density", "program": "our DFT code", "known_error": "In our tests on over 100 crystals, our DFT code's and VASP's mean charges of an element differed by 0.01 e in the median, and by about 0.3 e at most, in perchlorates, where our DFT code's match a calculation with all the electrons."}, "notes": ["A Bader charge is not an oxidation state: in a salt it's usually smaller, and in an alloy it also counts how the atoms share the space.", "Our own script averages the atoms' charges, and gives any maximum of the density on a bond between two like atoms of a non-metal or metalloid to those atoms.", "Electrons between the atoms, as in an electride, count as an atom's unless the density has a maximum there."], "values": {"mean_charges_e": {"Sr": 0.92, "Al": -0.92}, "mean_basin_volumes_Å3": {"Sr": 39.2, "Al": 34.4}}, "structure": {"cell": {"a": 4.493, "c": 16.829}, "sites": [["Sr", "4f", "1/3", "2/3", 0.6146], ["Al", "2b", 0, 0, 0.25], ["Al", "2c", "1/3", "2/3", 0.25]], "relaxed_in": "r²SCAN+rVV10", "starting_structure": "a calculated one from the Alexandria database"}, "ground_state": {"method": "r²SCAN+rVV10", "program": "our DFT code", "energy_above_hull_meV_per_atom": 32, "magnetic_order": "none"}, "notes_on_the_results": {"notes": ["The remaining notes are on the crystal's structure and ground state.", "Another structure of this formula, one built by analogy with a form of EuAl, in space group Pmmn, lies 21 meV per atom below the crystal."]}, "run_times": {"this_property": ["Our DFT code, r²SCAN+rVV10 single point with Bader charges (8 atoms, 363 k-points): 22 s on 4 vCPUs (Intel Xeon)."]}}